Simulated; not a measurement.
{"formula": "Sr4Pt2Cu", "space_group": "R-3m", "property": "optical response and colour of a metal", "method": {"name": "r²SCAN", "program": "dft", "known_error": "In our tests on 21 metals, its reflectance near 633 nm missed the measured one by 4 percentage points in the median, but by 19 to 28 in copper, TiN and AuAl₂, and in an earlier test by 38 in VN."}, "notes": ["The spectrum is that of independent particles, without local fields or spin–orbit coupling. The free electrons' damping isn't calculated, but taken as 0.1 eV. The transitions between bands are smeared by 0.1 eV, and their lifetimes, which would smooth peaks and dips, are left out.", "A reflectance is a flat surface's at normal incidence, and the colour is that of its mirror reflection in daylight. They and ε are means over polarisations. The film is free-standing and has that mean ε, and the sunlight is AM1.5G. The sphere is far smaller than the wavelength, and a value for a range is a mean over photon energy. The dip is the lowest clear local minimum from 390 to 750 nm, and its place is only rough.", "The lowest plasmon is taken as the first energy at which ε₁ rises through zero with an ε₂ under 2, or under 5 if that zero is sharp. The strongest peak of energy loss can lie far higher. Over 8 eV ε₁ often grazes zero, so the plasmon can be many eV wide, and another zero could have counted. Its energy hasn't been tested against measurement."], "values": {"unscreened_plasma_energy_of_free_electrons_eV": 2.99, "polarisation_of_plasmon_and_onset": "none, as they are those of the mean ε", "lowest_plasmon_eV": 9.95, "interband_onset_eV": null, "reflectance_percent": {"450 nm": 45, "550 nm": 49, "633 nm": 40, "650 nm": 39}, "permittivity_at_633_nm": {"ε1": 2.7, "ε2": 11}, "dip_in_reflectance": {"wavelength_nm": 650, "reflectance_percent": 39}, "interband_ε2": {"0.5 eV": 41, "0.75 eV": 36, "1 eV": 28, "1.25 eV": 20, "1.5 eV": 14, "2 eV": 12, "3 eV": 7.7, "5 eV": 3.8}, "colour_CIELAB": {"L*": 74, "a*": -4, "b*": 2, "C*": 5}, "sunlight_absorbed_by_an_opaque_piece_percent": 47, "daylight_through_a_10_nm_film_percent": 35, "width_of_hyperbolic_range_eV": 0.0, "absorption_of_a_small_sphere_in_water_um2_per_um3": {"400 to 700 nm": 26, "700 to 1350 nm": 9.4}, "mean_interband_ε2_from_800_to_2500_nm": 28}, "structure": {"cell": {"a": 5.199, "c": 25.532}, "sites": [["Sr", "6c", 0, 0, 0.1253], ["Sr", "6c", 0, 0, 0.3755], ["Pt", "6c", 0, 0, 0.2506], ["Cu", "3a", 0, 0, 0]], "relaxed_in": "r²SCAN", "starting_structure": "a guess, made by putting other elements into a known structure and scaling its cell"}, "ground_state": {"method": "r²SCAN", "program": "dft", "energy_above_hull_meV_per_atom": 92, "magnetic_order": "none"}, "notes_on_the_results": {"notes": ["The mean ε₁ first rises through zero at 1.82 eV, but with an ε₂ of 9.3 that is too damped to count as a plasmon. The lowest zero that is sharp, or has little loss, is the plasmon at 9.95 eV.", "Up to 8 eV, the mean ε₂ of the transitions between bands has local peaks of 42 at 0.6 eV, 14 at 2.1 eV and 4.8 at 5.4 eV. It is already over 1 at 0.3 eV, the lowest energy that is looked at, so no onset is given. A clear window, in which it stays under 1 just above the plasmon, is looked for only where the plasmon lies under 5 eV.", "At 633 nm, depending on the polarisation, it reflects 38% across c and 45% along c, a contrast of 7 points.", "Between 0.5 and 5 eV, a small sphere of it in water absorbs with its most prominent peak at 4.32 eV, where its cross-section for each volume is 72 μm² per μm³ and ε is −0.50 + 4.0i for the polarisation that absorbs most. The sphere's plasmon needs ε₁ near −3.5 and a small ε₂.", "From 6.22 eV to 6.57 eV, ε₁ is negative for one polarisation and positive for another, and that is the widest of several such stretches. But to count as hyperbolic it has to be larger in size than ε₂ in both, and no such range is 0.05 eV wide. Within that stretch it comes nearest at 6.44 eV, where ε is 0.19 + 3.5i across c and −0.39 + 3.7i along c."]}, "run_times": {"this_property": ["r²SCAN single point with independent-particle optics (7 atoms, 338 k-points, 169-point k-mesh for the optics, 134 bands, k·p interpolation between the k-points): 64 s on 4 vCPUs (AMD EPYC)."]}}